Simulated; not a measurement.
{"formula": "MgCO3·3H2O", "space_group": "P2_1/c", "property": "spin–orbit splittings at the band edges", "method": {"name": "r²SCAN with spin–orbit coupling", "program": "dft", "known_error": "In our tests on 11 semiconductors with no atom heavier than tellurium, r²SCAN's split-off energies were typically 5% under the measured ones (in Carrier and Wei, arXiv:cond-mat/0403409), while its gaps are usually too narrow, and its spin splittings have had only one test against measurement (Sakano et al., arXiv:1205.3005)."}, "notes": ["The bands, and so the gap, were made self-consistent with spin–orbit coupling, with no atom moved.", "The crystal has an inversion, which with time reversal keeps every level twofold, so no band's spins are split.", "Coordinates of k are in the reciprocal axes of the conventional cell.", "The remaining notes are on the crystal's structure and ground state.", "The gap in r²SCAN+rVV10 is typically 20 to 30% too narrow, by our tests."], "values": {"r²SCAN_gap_without_the_coupling_eV": 5.81, "r²SCAN_gap_with_the_coupling_eV": 5.81, "valence_top_at": "zone-boundary point k = (0.5, 0, 0)", "conduction_bottom_at": "Γ", "valence_spin_splitting_meV": 0, "valence_spin_splitting_coefficient_α_eV_Å": 0, "conduction_spin_splitting_meV": 0, "conduction_spin_splitting_coefficient_α_eV_Å": 0}, "structure": {"cell": {"a": 7.557, "b": 5.342, "c": 13.88, "beta": 121.47}, "sites": [["Mg", "4e", 0.1099, 0.0785, 0.352], ["H", "4e", 0.1791, 0.6309, 0.0818], ["H", "4e", 0.2838, 0.5804, 0.2122], ["H", "4e", 0.3838, 0.1657, 0.2024], ["H", "4e", 0.3663, 0.1188, 0.085], ["H", "4e", 0.4225, 0.5796, 0.8333], ["H", "4e", 0.4913, 0.1693, 0.3992], ["C", "4e", 0.1794, 0.6278, 0.4125], ["O", "4e", 0.0734, 0.6944, 0.3082], ["O", "4e", 0.153, 0.5689, 0.1398], ["O", "4e", 0.2128, 0.1002, 0.9436], ["O", "4e", 0.2528, 0.6907, 0.9849], ["O", "4e", 0.3685, 0.0877, 0.3363], ["O", "4e", 0.4651, 0.148, 0.1667]], "relaxed_in": "r²SCAN+rVV10", "starting_structure": "a measured one from the Crystallography Open Database"}, "ground_state": {"method": "r²SCAN+rVV10", "program": "dft", "energy_above_hull_meV_per_atom": 12, "magnetic_order": "none"}, "notes_on_the_results": {"notes": ["Without the coupling, neither edge is a threefold level that lies clear of the other bands, so no split-off energy is given."]}, "run_times": {"this_property": ["r²SCAN single point, 2 runs (56 atoms): 8 s (24 k-points) and 12 s (105 k-points) on 16 vCPUs (AMD EPYC).", "r²SCAN single point with band energies, 2 runs (56 atoms, 24 k-points): 12 s (bands at 20 k-points) and 14 s (bands at 73 k-points) on 16 vCPUs (AMD EPYC).", "r²SCAN+SOC single point with band energies (56 atoms, 24 k-points, with a search for the band edges over many further k-points): 29 s on 16 vCPUs (AMD EPYC).", "Together these used 20 vCPU-minutes."]}}